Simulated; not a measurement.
{"formula": "OsTe2", "space_group": "Pa-3", "property": "relaxed structure and ground state", "method": {"name": "B3LYP", "program": "dft", "in_general": "The crystal is relaxed with density functional theory in a plane-wave PAW code, using B3LYP, a hybrid functional that was fitted to molecules, with a fifth of exact exchange, with spin. DFT starts from a learned potential's guess (PET-MAD or PET-OMat) where that lies near the starting structure, and from the starting structure too where the guess goes far. A few collinear magnetic orders are tried wherever a moment survives, and the relaxation keeps the starting symmetry unless such an order lowers it. All this is at 0 K, for perfectly ordered crystals, without zero-point energy, spin–orbit coupling, a Hubbard U or long-range dispersion forces. Here r²SCAN relaxes each crystal first and searches its magnetic orders. B3LYP then relaxes it again on a coarser k-mesh, and its energy is corrected to the usual mesh by the change that r²SCAN shows between the two. In HSE06, where we tested it, that leaves an error of about 2 meV per atom in an insulator, and up to 20 in a metal. Where both functionals give a crystal no moments and a gap of over 0.15 eV, and r²SCAN shows that the coarser mesh displaces its structure, that is corrected in the same way.", "caveats": ["Spin–orbit coupling, which is left out, may narrow this gap. In our tests on 257 tellurides, pooled over methods from PBE and r²SCAN to hybrids and G₀W₀, it took 0.2 eV off the gap in the median, and up to 0.6."]}, "values": {"volume_Å3_per_atom": 23.15, "density_g_per_cm3": 10.65, "formation_energy_eV_per_atom": -0.112, "band_gap_eV": 1.11, "least_direct_gap_eV": 1.2, "magnetic_order": "none"}, "structure": {"cell": {"a": 6.525}, "sites": [["Os", "4a", 0, 0, 0], ["Te", "8c", 0.3745, 0.3745, 0.3745]], "relaxed_in": "B3LYP", "starting_structure": "a measured one from the Crystallography Open Database", "before_relaxation": {"space_group": "Pa-3", "cell": {"a": 6.397}, "sites": [["Os", "4a", 0, 0, 0], ["Te", "8c", 0.3729, 0.3729, 0.3729]]}}, "measured": ["Measured at an unlisted temperature: a = 6.397 Å (Stingl et al., Zeitschrift für Kristallographie 202, 163, 1992; COD 8104490). The relaxed volume is 6.1% larger. In the measured cell, the relaxed fractional coordinates put every atom within 0.02 Å of its measured place."], "notes_on_the_results": {"notes": ["Relaxed OsTe₂: space group Pa-3, 12 atoms in the primitive cell, 23.15 Å³ per atom, 10.65 g/cm³", "Neighbours: Os has 6 Te at 2.70 Å [OsTe₆ octahedron, angles 85 to 95°]. Te has 3 Os at 2.70 Å and 1 Te at 2.84 Å.", "Formation energy: −0.112 eV per atom, from hcp Os (space group P6_3/mmc) and trigonal Te (space group P3_121).", "Magnetism: no moments. No lower state with moments came from a search in r²SCAN, or from a start with high spins in B3LYP.", "r²SCAN had relaxed the crystal to 22.27 Å³ per atom.", "Band gap (B3LYP): 1.11 eV, indirect, from a point near k = (0.33, 0, 0) to Γ. The least direct gap is 1.20 eV, at Γ. Spin–orbit coupling, which is left out, may narrow this gap. In our tests on 257 tellurides, pooled over methods from PBE and r²SCAN to hybrids and G₀W₀, it took 0.2 eV off the gap in the median, and up to 0.6. On this structure r²SCAN's gap is 0.20 eV, and its least direct gap is 0.35 eV. Here k is in the reciprocal axes of the conventional cell."]}, "run_times": {"this_calculation": ["r²SCAN single point, 7 runs (12 atoms): from 4 s (54 k-points) to 22 s (432 k-points) on 4 vCPUs, summing to 97 s.", "r²SCAN relaxation (12 atoms, 128 k-points, 5 steps): 17 s on 4 vCPUs (Intel Xeon).", "r²SCAN+U single point, 2 runs (12 atoms): 11 s (128 k-points) and 12 s (32 k-points, spin-polarised) on 4 vCPUs (Intel Xeon).", "B3LYP single point, 3 runs (12 atoms, 54 k-points): from 22 s to 77 s (spin-polarised) on 16 vCPUs, summing to 2.4 min.", "B3LYP single point, 2 runs (12 atoms, 54 k-points): 29 s and 1.7 min (spin-polarised) on 16 vCPUs (AMD EPYC).", "PBEsol+U single point (12 atoms, 3×3×3 k-mesh, spin-polarised): 8 s on 4 vCPUs (Intel Xeon).", "B3LYP relaxation (12 atoms, 54 k-points, 5 steps): 52 s on 16 vCPUs (AMD EPYC).", "r²SCAN single point with band energies, 2 runs (12 atoms, 5×5×5 k-mesh): 8 s (bands at 9 k-points) and 9 s (bands at 36 k-points) on 4 vCPUs (AMD EPYC).", "B3LYP single point with band energies (12 atoms, 54 k-points, bands at 1 k-point): 38 s on 16 vCPUs (Intel Xeon).", "Together these used 1.8 vCPU-hours."]}}